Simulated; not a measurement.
{"formula": "K2CuAl3F12", "space_group": "R-3m", "property": "electric field gradients and quadrupole couplings", "method": {"name": "r²SCAN", "program": "dft", "known_error": "In our tests on 74 crystals, 83 quadrupole couplings of various elements lay typically 10% from the measured ones, and within 25% four times in five, though small ones can be far off."}, "notes": ["The gradients are for atoms at rest. Vzz is the tensor's principal value of largest size. A coupling is the size of eQVzz/h, for the isotope's tabulated quadrupole moment Q (Stone, IAEA, INDC(NDS)-0833, 2021). A site's number counts its element's sites in the structure's order.", "The remaining notes are on the crystal's structure and ground state.", "r²SCAN puts Cu's and Ag's filled d levels too high, so such a compound's gap is typically 1 to 2 eV too narrow, and can close."], "structure": {"cell": {"a": 6.977, "c": 16.886}, "sites": [["K", "6c", 0, 0, 0.3743], ["Cu", "3a", 0, 0, 0], ["Al", "9d", 0.5, 0, 0.5], ["F", "18h", 0.1263, 0.8737, 0.1668], ["F", "18h", 0.1667, 0.8333, 0.9377]], "relaxed_in": "r²SCAN", "starting_structure": "a calculated one from the Alexandria database"}, "values": {"sites": {"K": {"Vzz_1e21_V_per_m2": -0.182, "asymmetry": 0.0, "isotope": "39K", "quadrupole_coupling_size_MHz": 0.265, "highest_NQR_line_MHz": 0.133}, "Cu": {"Vzz_1e21_V_per_m2": 4.66, "asymmetry": 0.0, "Vzz_axis": "along c", "isotope": "63Cu", "quadrupole_coupling_size_MHz": 24.8, "highest_NQR_line_MHz": 12.4}, "Al": {"Vzz_1e21_V_per_m2": -2.53, "asymmetry": 0.04, "isotope": "27Al", "quadrupole_coupling_size_MHz": 8.96, "highest_NQR_line_MHz": 2.69}, "F1": {"Vzz_1e21_V_per_m2": 9.68, "asymmetry": 0.42}, "F2": {"Vzz_1e21_V_per_m2": 6.0, "asymmetry": 0.59}}}, "ground_state": {"method": "r²SCAN", "program": "dft", "energy_above_hull_meV_per_atom": 64, "magnetic_order": "none"}, "notes_on_the_results": {"notes": ["By Löwdin's projections, Cu's d orbitals hold 9.96 electrons, and dxy + dx²−y² − (dxz + dyz)/2 − dz² is +0.02, with z along the axis of Vzz. These counts move charge from anions to cations, so they compare only between sites with like neighbours, and to about 0.03 electron. A positive imbalance makes Vzz more positive, but uneven p orbitals, which aren't counted, often outweigh it."]}, "run_times": {"this_property": ["r²SCAN single point with electric field gradients (18 atoms, 196 k-points): 14 s on 4 vCPUs (Intel Xeon).", "r²SCAN single point (18 atoms, 196 k-points): 16 s on 4 vCPUs (Intel Xeon).", "Together these used 2.0 vCPU-minutes."]}}